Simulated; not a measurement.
{"series": "O₂ molecules in amorphous In–Ga–Zn oxide (In:Ga:Zn = 1:1:4)", "what_changes": "the site", "about": "These values are gathered from the members' own records, and the series may have further members that aren't given here. A pair of members is compared in the methods that have both. The methods disagree on it if two put it in opposite orders, each by more than any stated margin, and it's otherwise too close to tell if one is within that margin. Signs are counted likewise. A percentage is null where the mean size is within the margin. Agreement between methods doesn't show that they're right.", "quantities": [{"quantity": "the level (0/−2) from the conduction edge, in eV", "methods_and_checks": ["Plane-wave PAW DFT in our DFT code, in periodic amorphous cells of about 72 metal atoms that a learned potential quenched and r²SCAN relaxed. r²SCAN found the structures, and the hybrids are single points there. DD-PBE0 has 1/ε∞ of exact exchange, and HISS is a double range-separated hybrid. Each site is an O that was chosen beside its cell's widest void. \"HSE06, relaxed\" is no single point, but has each structure converged again in HSE06. At each charge DFT relaxed starting structures about the site. Where a first round of those gave a form of the wanted sort, with an even number of electrons, a learned potential proposed more. The lowest form of that sort was taken, which needn't be the lowest in the cell. Where hops were searched, it then settled, step by step, into any lower minimum that it reaches with its charge kept, either over less than 0.2 eV or, if that minimum is no hop away, by a way no higher than its lowest hop. The film wasn't annealed about it. The two added O stay bonded: as a molecule at 0, a superoxide at −1 and a peroxide at −2. Unlike other even forms, the molecule was relaxed with spin, as a triplet, and has to keep at least 1.4 of its spin of 2 on its own atoms. Two separate added O may lie lower, and so may the charge −4, as two oxide ions. The first starts lay within about 3.5 Å of the chosen O, and were followed wherever they relaxed to. No dispersion correction was added, which would lower a molecule's energy in the film. Its turning and rattling are treated as harmonic vibrations, which is crude in a wide void. A formation energy has the Fermi level at the same method's conduction edge, counts O from ½O₂ at rest, and has Kumagai and Oba's correction for a charge's images. A level (q/q′) is the Fermi level at which those charges' lowest forms tie. Unless they say otherwise, levels are counted from the same method's conduction edge in the perfect cell, with its atoms at rest, so a positive one is in the band. The valence edge is that cell's highest filled level, and a level under it means that the holes would rather be in the band. Two charges' forms may lie at different places, and what is calculated from both then includes the energy of that move. A site that has no such form, as one that traps nothing, has no value. At 30 sites of ten such defects in three compositions, r²SCAN's search was repeated with up to twice the starts and other random shakes. Of their 55 forms, 51 kept their energy within 0.05 eV. The other four differed by 0.3 to 0.5 eV (20 to 35% of r²SCAN's mean gap), two each way, so a search can miss a lower form. In cells four times as large, relaxed again in r²SCAN at the lower cutoff and with no new search, 55 formation energies moved by 0.13 eV, and 39 levels by 0.12 (root mean squares; both about 9% of that gap). Those of charged added O, of two holes and of two trapped electrons moved by up to 0.5. At the same structures, 16 r²SCAN levels differed in VASP by 0.04 eV, and 47 formation energies by 0.08 (root mean squares; 3 and 6% of that gap). From each method's conduction edge, 27 two-electron levels of added O, and of N, F or Cl in an O's place, lay on average 0.60 eV higher in r²SCAN than in the RPA with G₀W₀'s edge, and 0.42 higher in HSE06 (20 and 14% of G₀W₀'s gap). DD-PBE0's and HISS's differed from the RPA's by 2 and 4% of it (root mean squares). No energy or level of this defect in an amorphous film was compared with a measurement, so those and their trends with composition are unchecked. We found no sound measured energy of a peroxide of In, Ga or Zn. In crystals, the enthalpies of making Li₂O₂, SrO₂ and BaO₂ from their metals' oxides and O₂ were compared with measured ones, at 298 K and with r²SCAN's harmonic modes. HSE06's were too high by 0.29 eV for each added O (a root mean square; 49% of their size), which misses our bar of 0.2 eV, DD-PBE0's by 49%, HISS's by 41% and r²SCAN's by 27%. HSE06's changes between metals were off by 17% of the measured changes, within our bar of 50%. HSE06's gap of amorphous InGaZnO₄ is 21% under measured ones, and DD-PBE0's and HISS's are 8 to 9% over."], "members": [{"member": "cell 1, site 92", "r²SCAN": -0.16, "HSE06": -0.44, "DD-PBE0": -0.84, "HISS": -0.9, "HSE06, relaxed": -0.44}, {"member": "cell 2, site 75", "note": "Its defect led to a lower form of the cell.", "r²SCAN": -0.52, "HSE06": -0.79, "DD-PBE0": -1.18, "HISS": -1.25, "HSE06, relaxed": -0.79}, {"member": "cell 3, site 151", "r²SCAN": -0.25, "HSE06": -0.55, "DD-PBE0": -0.95, "HISS": -1.07, "HSE06, relaxed": -0.57}, {"member": "cell 4, site 113", "note": "Its defect led to a lower form of the cell. Its charges' forms lie 2.8 Å apart.", "r²SCAN": -0.33, "HSE06": -0.58, "DD-PBE0": -0.97, "HISS": -0.97, "HSE06, relaxed": -0.6}, {"member": "cell 5, site 94", "note": "One of its forms is shallow in r²SCAN.", "r²SCAN": -0.31, "HSE06": -0.53, "DD-PBE0": -0.92, "HISS": -0.94, "HSE06, relaxed": -0.56}, {"member": "cell 6, site 115", "r²SCAN": -0.4, "HSE06": -0.7, "DD-PBE0": -1.1, "HISS": -1.2, "HSE06, relaxed": -0.71}], "agreement": {"margin": 0.05, "all methods": {"on_each_member's_sign": {"agree": 6, "disagree": 0}, "on_each_pair's_order": {"agree": 10, "disagree": 2, "too_close_to_tell": 3}}, "HSE06 against r²SCAN": {"on_each_member's_sign": {"agree": 6, "disagree": 0}, "on_each_pair's_order": {"agree": 12, "disagree": 0, "too_close_to_tell": 3}, "mean_difference": -0.27, "mean_absolute_difference_as_percent_of_the_mean_size": 82.2, "mean_absolute_difference_in_changes_between_members_as_percent_of_their_mean_size": 24.7}, "DD-PBE0 against r²SCAN": {"on_each_member's_sign": {"agree": 6, "disagree": 0}, "on_each_pair's_order": {"agree": 12, "disagree": 0, "too_close_to_tell": 3}, "mean_difference": -0.665, "mean_absolute_difference_as_percent_of_the_mean_size": 202.5, "mean_absolute_difference_in_changes_between_members_as_percent_of_their_mean_size": 28.6}, "HISS against r²SCAN": {"on_each_member's_sign": {"agree": 6, "disagree": 0}, "on_each_pair's_order": {"agree": 10, "disagree": 2, "too_close_to_tell": 3}, "mean_difference": -0.727, "mean_absolute_difference_as_percent_of_the_mean_size": 221.3, "mean_absolute_difference_in_changes_between_members_as_percent_of_their_mean_size": 63.4}, "HSE06, relaxed against r²SCAN": {"on_each_member's_sign": {"agree": 6, "disagree": 0}, "on_each_pair's_order": {"agree": 12, "disagree": 0, "too_close_to_tell": 3}, "mean_difference": -0.283, "mean_absolute_difference_as_percent_of_the_mean_size": 86.3, "mean_absolute_difference_in_changes_between_members_as_percent_of_their_mean_size": 21.1}}}, {"quantity": "the level (0/−1) from the conduction edge, in eV", "methods_and_checks": ["Plane-wave PAW DFT in our DFT code, in periodic amorphous cells of about 72 metal atoms that a learned potential quenched and r²SCAN relaxed. r²SCAN found the structures, and the hybrids are single points there. DD-PBE0 has 1/ε∞ of exact exchange, and HISS is a double range-separated hybrid. Each site is an O that was chosen beside its cell's widest void. \"HSE06, relaxed\" is no single point, but has each structure converged again in HSE06. At each charge DFT relaxed starting structures about the site. Where a first round of those gave a form of the wanted sort, with an even number of electrons, a learned potential proposed more. The lowest form of that sort was taken, which needn't be the lowest in the cell. Where hops were searched, it then settled, step by step, into any lower minimum that it reaches with its charge kept, either over less than 0.2 eV or, if that minimum is no hop away, by a way no higher than its lowest hop. The film wasn't annealed about it. The two added O stay bonded: as a molecule at 0, a superoxide at −1 and a peroxide at −2. Unlike other even forms, the molecule was relaxed with spin, as a triplet, and has to keep at least 1.4 of its spin of 2 on its own atoms. Two separate added O may lie lower, and so may the charge −4, as two oxide ions. The first starts lay within about 3.5 Å of the chosen O, and were followed wherever they relaxed to. No dispersion correction was added, which would lower a molecule's energy in the film. Its turning and rattling are treated as harmonic vibrations, which is crude in a wide void. A formation energy has the Fermi level at the same method's conduction edge, counts O from ½O₂ at rest, and has Kumagai and Oba's correction for a charge's images. A level (q/q′) is the Fermi level at which those charges' lowest forms tie. Unless they say otherwise, levels are counted from the same method's conduction edge in the perfect cell, with its atoms at rest, so a positive one is in the band. The valence edge is that cell's highest filled level, and a level under it means that the holes would rather be in the band. Two charges' forms may lie at different places, and what is calculated from both then includes the energy of that move. A site that has no such form, as one that traps nothing, has no value. At 30 sites of ten such defects in three compositions, r²SCAN's search was repeated with up to twice the starts and other random shakes. Of their 55 forms, 51 kept their energy within 0.05 eV. The other four differed by 0.3 to 0.5 eV (20 to 35% of r²SCAN's mean gap), two each way, so a search can miss a lower form. In cells four times as large, relaxed again in r²SCAN at the lower cutoff and with no new search, 55 formation energies moved by 0.13 eV, and 39 levels by 0.12 (root mean squares; both about 9% of that gap). Those of charged added O, of two holes and of two trapped electrons moved by up to 0.5. At the same structures, 16 r²SCAN levels differed in VASP by 0.04 eV, and 47 formation energies by 0.08 (root mean squares; 3 and 6% of that gap). From each method's conduction edge, 27 two-electron levels of added O, and of N, F or Cl in an O's place, lay on average 0.60 eV higher in r²SCAN than in the RPA with G₀W₀'s edge, and 0.42 higher in HSE06 (20 and 14% of G₀W₀'s gap). DD-PBE0's and HISS's differed from the RPA's by 2 and 4% of it (root mean squares). No energy or level of this defect in an amorphous film was compared with a measurement, so those and their trends with composition are unchecked. We found no sound measured energy of a peroxide of In, Ga or Zn. In crystals, the enthalpies of making Li₂O₂, SrO₂ and BaO₂ from their metals' oxides and O₂ were compared with measured ones, at 298 K and with r²SCAN's harmonic modes. HSE06's were too high by 0.29 eV for each added O (a root mean square; 49% of their size), which misses our bar of 0.2 eV, DD-PBE0's by 49%, HISS's by 41% and r²SCAN's by 27%. HSE06's changes between metals were off by 17% of the measured changes, within our bar of 50%. HSE06's gap of amorphous InGaZnO₄ is 21% under measured ones, and DD-PBE0's and HISS's are 8 to 9% over."], "members": [{"member": "cell 1, site 92", "r²SCAN": -0.52, "HSE06": -0.95, "DD-PBE0": -1.36, "HISS": -1.5, "HSE06, relaxed": -0.91}, {"member": "cell 2, site 75", "note": "Its defect led to a lower form of the cell.", "r²SCAN": -0.7, "HSE06": -0.92, "DD-PBE0": -1.32, "HISS": -1.39, "HSE06, relaxed": -0.95}, {"member": "cell 3, site 151", "r²SCAN": -0.34, "HSE06": -0.65, "DD-PBE0": -1.04, "HISS": -1.11, "HSE06, relaxed": -0.66}, {"member": "cell 4, site 113", "note": "Its defect led to a lower form of the cell.", "r²SCAN": -0.48, "HSE06": -0.73, "DD-PBE0": -1.11, "HISS": -1.03, "HSE06, relaxed": -0.73}, {"member": "cell 5, site 94", "r²SCAN": -0.54, "HSE06": -0.79, "DD-PBE0": -1.18, "HISS": -1.26, "HSE06, relaxed": -0.82}, {"member": "cell 6, site 115", "r²SCAN": -0.72, "HSE06": -1.06, "DD-PBE0": -1.46, "HISS": -1.56, "HSE06, relaxed": -1.06}], "agreement": {"margin": 0.05, "all methods": {"on_each_member's_sign": {"agree": 6, "disagree": 0}, "on_each_pair's_order": {"agree": 10, "disagree": 2, "too_close_to_tell": 3}}, "HSE06 against r²SCAN": {"on_each_member's_sign": {"agree": 6, "disagree": 0}, "on_each_pair's_order": {"agree": 11, "disagree": 0, "too_close_to_tell": 4}, "mean_difference": -0.3, "mean_absolute_difference_as_percent_of_the_mean_size": 54.5, "mean_absolute_difference_in_changes_between_members_as_percent_of_their_mean_size": 53.5}, "DD-PBE0 against r²SCAN": {"on_each_member's_sign": {"agree": 6, "disagree": 0}, "on_each_pair's_order": {"agree": 11, "disagree": 0, "too_close_to_tell": 4}, "mean_difference": -0.695, "mean_absolute_difference_as_percent_of_the_mean_size": 126.4, "mean_absolute_difference_in_changes_between_members_as_percent_of_their_mean_size": 57.8}, "HISS against r²SCAN": {"on_each_member's_sign": {"agree": 6, "disagree": 0}, "on_each_pair's_order": {"agree": 10, "disagree": 2, "too_close_to_tell": 3}, "mean_difference": -0.758, "mean_absolute_difference_as_percent_of_the_mean_size": 137.9, "mean_absolute_difference_in_changes_between_members_as_percent_of_their_mean_size": 102.7}, "HSE06, relaxed against r²SCAN": {"on_each_member's_sign": {"agree": 6, "disagree": 0}, "on_each_pair's_order": {"agree": 11, "disagree": 0, "too_close_to_tell": 4}, "mean_difference": -0.305, "mean_absolute_difference_as_percent_of_the_mean_size": 55.5, "mean_absolute_difference_in_changes_between_members_as_percent_of_their_mean_size": 39.1}}}, {"quantity": "the level (−1/−2) from the conduction edge, in eV", "methods_and_checks": ["Plane-wave PAW DFT in our DFT code, in periodic amorphous cells of about 72 metal atoms that a learned potential quenched and r²SCAN relaxed. r²SCAN found the structures, and the hybrids are single points there. DD-PBE0 has 1/ε∞ of exact exchange, and HISS is a double range-separated hybrid. Each site is an O that was chosen beside its cell's widest void. \"HSE06, relaxed\" is no single point, but has each structure converged again in HSE06. At each charge DFT relaxed starting structures about the site. Where a first round of those gave a form of the wanted sort, with an even number of electrons, a learned potential proposed more. The lowest form of that sort was taken, which needn't be the lowest in the cell. Where hops were searched, it then settled, step by step, into any lower minimum that it reaches with its charge kept, either over less than 0.2 eV or, if that minimum is no hop away, by a way no higher than its lowest hop. The film wasn't annealed about it. The two added O stay bonded: as a molecule at 0, a superoxide at −1 and a peroxide at −2. Unlike other even forms, the molecule was relaxed with spin, as a triplet, and has to keep at least 1.4 of its spin of 2 on its own atoms. Two separate added O may lie lower, and so may the charge −4, as two oxide ions. The first starts lay within about 3.5 Å of the chosen O, and were followed wherever they relaxed to. No dispersion correction was added, which would lower a molecule's energy in the film. Its turning and rattling are treated as harmonic vibrations, which is crude in a wide void. A formation energy has the Fermi level at the same method's conduction edge, counts O from ½O₂ at rest, and has Kumagai and Oba's correction for a charge's images. A level (q/q′) is the Fermi level at which those charges' lowest forms tie. Unless they say otherwise, levels are counted from the same method's conduction edge in the perfect cell, with its atoms at rest, so a positive one is in the band. The valence edge is that cell's highest filled level, and a level under it means that the holes would rather be in the band. Two charges' forms may lie at different places, and what is calculated from both then includes the energy of that move. A site that has no such form, as one that traps nothing, has no value. At 30 sites of ten such defects in three compositions, r²SCAN's search was repeated with up to twice the starts and other random shakes. Of their 55 forms, 51 kept their energy within 0.05 eV. The other four differed by 0.3 to 0.5 eV (20 to 35% of r²SCAN's mean gap), two each way, so a search can miss a lower form. In cells four times as large, relaxed again in r²SCAN at the lower cutoff and with no new search, 55 formation energies moved by 0.13 eV, and 39 levels by 0.12 (root mean squares; both about 9% of that gap). Those of charged added O, of two holes and of two trapped electrons moved by up to 0.5. At the same structures, 16 r²SCAN levels differed in VASP by 0.04 eV, and 47 formation energies by 0.08 (root mean squares; 3 and 6% of that gap). From each method's conduction edge, 27 two-electron levels of added O, and of N, F or Cl in an O's place, lay on average 0.60 eV higher in r²SCAN than in the RPA with G₀W₀'s edge, and 0.42 higher in HSE06 (20 and 14% of G₀W₀'s gap). DD-PBE0's and HISS's differed from the RPA's by 2 and 4% of it (root mean squares). No energy or level of this defect in an amorphous film was compared with a measurement, so those and their trends with composition are unchecked. We found no sound measured energy of a peroxide of In, Ga or Zn. In crystals, the enthalpies of making Li₂O₂, SrO₂ and BaO₂ from their metals' oxides and O₂ were compared with measured ones, at 298 K and with r²SCAN's harmonic modes. HSE06's were too high by 0.29 eV for each added O (a root mean square; 49% of their size), which misses our bar of 0.2 eV, DD-PBE0's by 49%, HISS's by 41% and r²SCAN's by 27%. HSE06's changes between metals were off by 17% of the measured changes, within our bar of 50%. HSE06's gap of amorphous InGaZnO₄ is 21% under measured ones, and DD-PBE0's and HISS's are 8 to 9% over."], "members": [{"member": "cell 1, site 92", "r²SCAN": 0.21, "HSE06": 0.07, "DD-PBE0": -0.31, "HISS": -0.29, "HSE06, relaxed": 0.03}, {"member": "cell 2, site 75", "note": "Its defect led to a lower form of the cell.", "r²SCAN": -0.35, "HSE06": -0.66, "DD-PBE0": -1.05, "HISS": -1.12, "HSE06, relaxed": -0.63}, {"member": "cell 3, site 151", "r²SCAN": -0.17, "HSE06": -0.46, "DD-PBE0": -0.86, "HISS": -1.04, "HSE06, relaxed": -0.47}, {"member": "cell 4, site 113", "note": "Its defect led to a lower form of the cell. Its charges' forms lie 3.1 Å apart.", "r²SCAN": -0.19, "HSE06": -0.43, "DD-PBE0": -0.83, "HISS": -0.9, "HSE06, relaxed": -0.47}, {"member": "cell 5, site 94", "note": "One of its forms is shallow in r²SCAN.", "r²SCAN": -0.08, "HSE06": -0.27, "DD-PBE0": -0.65, "HISS": -0.61, "HSE06, relaxed": -0.3}, {"member": "cell 6, site 115", "r²SCAN": -0.09, "HSE06": -0.33, "DD-PBE0": -0.73, "HISS": -0.84, "HSE06, relaxed": -0.36}], "agreement": {"margin": 0.05, "all methods": {"on_each_member's_sign": {"agree": 5, "disagree": 1}, "on_each_pair's_order": {"agree": 13, "disagree": 0, "too_close_to_tell": 2}}, "HSE06 against r²SCAN": {"on_each_member's_sign": {"agree": 6, "disagree": 0}, "on_each_pair's_order": {"agree": 13, "disagree": 0, "too_close_to_tell": 2}, "mean_difference": -0.235, "mean_absolute_difference_as_percent_of_the_mean_size": 129.4, "mean_absolute_difference_in_changes_between_members_as_percent_of_their_mean_size": 35.8}, "DD-PBE0 against r²SCAN": {"on_each_member's_sign": {"agree": 5, "disagree": 1}, "on_each_pair's_order": {"agree": 13, "disagree": 0, "too_close_to_tell": 2}, "mean_difference": -0.627, "mean_absolute_difference_as_percent_of_the_mean_size": 345.0, "mean_absolute_difference_in_changes_between_members_as_percent_of_their_mean_size": 39.3}, "HISS against r²SCAN": {"on_each_member's_sign": {"agree": 5, "disagree": 1}, "on_each_pair's_order": {"agree": 13, "disagree": 0, "too_close_to_tell": 2}, "mean_difference": -0.688, "mean_absolute_difference_as_percent_of_the_mean_size": 378.9, "mean_absolute_difference_in_changes_between_members_as_percent_of_their_mean_size": 81.3}, "HSE06, relaxed against r²SCAN": {"on_each_member's_sign": {"agree": 5, "disagree": 0, "too_close_to_tell": 1}, "on_each_pair's_order": {"agree": 13, "disagree": 0, "too_close_to_tell": 2}, "mean_difference": -0.255, "mean_absolute_difference_as_percent_of_the_mean_size": 140.4, "mean_absolute_difference_in_changes_between_members_as_percent_of_their_mean_size": 24.6}}}, {"quantity": "the correlation energy U, which is the second electron's level less the first's, in eV", "methods_and_checks": ["Plane-wave PAW DFT in our DFT code, in periodic amorphous cells of about 72 metal atoms that a learned potential quenched and r²SCAN relaxed. r²SCAN found the structures, and the hybrids are single points there. DD-PBE0 has 1/ε∞ of exact exchange, and HISS is a double range-separated hybrid. Each site is an O that was chosen beside its cell's widest void. \"HSE06, relaxed\" is no single point, but has each structure converged again in HSE06. At each charge DFT relaxed starting structures about the site. Where a first round of those gave a form of the wanted sort, with an even number of electrons, a learned potential proposed more. The lowest form of that sort was taken, which needn't be the lowest in the cell. Where hops were searched, it then settled, step by step, into any lower minimum that it reaches with its charge kept, either over less than 0.2 eV or, if that minimum is no hop away, by a way no higher than its lowest hop. The film wasn't annealed about it. The two added O stay bonded: as a molecule at 0, a superoxide at −1 and a peroxide at −2. Unlike other even forms, the molecule was relaxed with spin, as a triplet, and has to keep at least 1.4 of its spin of 2 on its own atoms. Two separate added O may lie lower, and so may the charge −4, as two oxide ions. The first starts lay within about 3.5 Å of the chosen O, and were followed wherever they relaxed to. No dispersion correction was added, which would lower a molecule's energy in the film. Its turning and rattling are treated as harmonic vibrations, which is crude in a wide void. A formation energy has the Fermi level at the same method's conduction edge, counts O from ½O₂ at rest, and has Kumagai and Oba's correction for a charge's images. A level (q/q′) is the Fermi level at which those charges' lowest forms tie. Unless they say otherwise, levels are counted from the same method's conduction edge in the perfect cell, with its atoms at rest, so a positive one is in the band. The valence edge is that cell's highest filled level, and a level under it means that the holes would rather be in the band. Two charges' forms may lie at different places, and what is calculated from both then includes the energy of that move. A site that has no such form, as one that traps nothing, has no value. At 30 sites of ten such defects in three compositions, r²SCAN's search was repeated with up to twice the starts and other random shakes. Of their 55 forms, 51 kept their energy within 0.05 eV. The other four differed by 0.3 to 0.5 eV (20 to 35% of r²SCAN's mean gap), two each way, so a search can miss a lower form. In cells four times as large, relaxed again in r²SCAN at the lower cutoff and with no new search, 55 formation energies moved by 0.13 eV, and 39 levels by 0.12 (root mean squares; both about 9% of that gap). Those of charged added O, of two holes and of two trapped electrons moved by up to 0.5. At the same structures, 16 r²SCAN levels differed in VASP by 0.04 eV, and 47 formation energies by 0.08 (root mean squares; 3 and 6% of that gap). From each method's conduction edge, 27 two-electron levels of added O, and of N, F or Cl in an O's place, lay on average 0.60 eV higher in r²SCAN than in the RPA with G₀W₀'s edge, and 0.42 higher in HSE06 (20 and 14% of G₀W₀'s gap). DD-PBE0's and HISS's differed from the RPA's by 2 and 4% of it (root mean squares). No energy or level of this defect in an amorphous film was compared with a measurement, so those and their trends with composition are unchecked. We found no sound measured energy of a peroxide of In, Ga or Zn. In crystals, the enthalpies of making Li₂O₂, SrO₂ and BaO₂ from their metals' oxides and O₂ were compared with measured ones, at 298 K and with r²SCAN's harmonic modes. HSE06's were too high by 0.29 eV for each added O (a root mean square; 49% of their size), which misses our bar of 0.2 eV, DD-PBE0's by 49%, HISS's by 41% and r²SCAN's by 27%. HSE06's changes between metals were off by 17% of the measured changes, within our bar of 50%. HSE06's gap of amorphous InGaZnO₄ is 21% under measured ones, and DD-PBE0's and HISS's are 8 to 9% over."], "members": [{"member": "cell 1, site 92", "r²SCAN": 0.73, "HSE06": 1.02, "DD-PBE0": 1.05, "HISS": 1.22, "HSE06, relaxed": 0.94}, {"member": "cell 2, site 75", "note": "Its defect led to a lower form of the cell.", "r²SCAN": 0.35, "HSE06": 0.27, "DD-PBE0": 0.26, "HISS": 0.28, "HSE06, relaxed": 0.32}, {"member": "cell 3, site 151", "r²SCAN": 0.16, "HSE06": 0.19, "DD-PBE0": 0.18, "HISS": 0.07, "HSE06, relaxed": 0.19}, {"member": "cell 4, site 113", "note": "Its defect led to a lower form of the cell. Its charges' forms lie up to 3.1 Å apart.", "r²SCAN": 0.29, "HSE06": 0.3, "DD-PBE0": 0.28, "HISS": 0.14, "HSE06, relaxed": 0.26}, {"member": "cell 5, site 94", "note": "One of its forms is shallow in r²SCAN.", "r²SCAN": 0.47, "HSE06": 0.52, "DD-PBE0": 0.53, "HISS": 0.65, "HSE06, relaxed": 0.52}, {"member": "cell 6, site 115", "r²SCAN": 0.64, "HSE06": 0.73, "DD-PBE0": 0.73, "HISS": 0.72, "HSE06, relaxed": 0.7}], "agreement": {"margin": 0.05, "all methods": {"on_each_member's_sign": {"agree": 6, "disagree": 0}, "on_each_pair's_order": {"agree": 14, "disagree": 0, "too_close_to_tell": 1}}, "HSE06 against r²SCAN": {"on_each_member's_sign": {"agree": 6, "disagree": 0}, "on_each_pair's_order": {"agree": 14, "disagree": 0, "too_close_to_tell": 1}, "mean_difference": 0.065, "mean_absolute_difference_as_percent_of_the_mean_size": 20.8, "mean_absolute_difference_in_changes_between_members_as_percent_of_their_mean_size": 52.5}, "DD-PBE0 against r²SCAN": {"on_each_member's_sign": {"agree": 6, "disagree": 0}, "on_each_pair's_order": {"agree": 14, "disagree": 0, "too_close_to_tell": 1}, "mean_difference": 0.065, "mean_absolute_difference_as_percent_of_the_mean_size": 22.3, "mean_absolute_difference_in_changes_between_members_as_percent_of_their_mean_size": 59.5}, "HISS against r²SCAN": {"on_each_member's_sign": {"agree": 6, "disagree": 0}, "on_each_pair's_order": {"agree": 15, "disagree": 0}, "mean_difference": 0.0733, "mean_absolute_difference_as_percent_of_the_mean_size": 40.2, "mean_absolute_difference_in_changes_between_members_as_percent_of_their_mean_size": 103.5}, "HSE06, relaxed against r²SCAN": {"on_each_member's_sign": {"agree": 6, "disagree": 0}, "on_each_pair's_order": {"agree": 15, "disagree": 0}, "mean_difference": 0.0483, "mean_absolute_difference_as_percent_of_the_mean_size": 15.5, "mean_absolute_difference_in_changes_between_members_as_percent_of_their_mean_size": 37.1}}}, {"quantity": "the formation energy at charge 0, in eV", "methods_and_checks": ["Plane-wave PAW DFT in our DFT code, in periodic amorphous cells of about 72 metal atoms that a learned potential quenched and r²SCAN relaxed. r²SCAN found the structures, and the hybrids are single points there. DD-PBE0 has 1/ε∞ of exact exchange, and HISS is a double range-separated hybrid. Each site is an O that was chosen beside its cell's widest void. \"HSE06, relaxed\" is no single point, but has each structure converged again in HSE06. At each charge DFT relaxed starting structures about the site. Where a first round of those gave a form of the wanted sort, with an even number of electrons, a learned potential proposed more. The lowest form of that sort was taken, which needn't be the lowest in the cell. Where hops were searched, it then settled, step by step, into any lower minimum that it reaches with its charge kept, either over less than 0.2 eV or, if that minimum is no hop away, by a way no higher than its lowest hop. The film wasn't annealed about it. The two added O stay bonded: as a molecule at 0, a superoxide at −1 and a peroxide at −2. Unlike other even forms, the molecule was relaxed with spin, as a triplet, and has to keep at least 1.4 of its spin of 2 on its own atoms. Two separate added O may lie lower, and so may the charge −4, as two oxide ions. The first starts lay within about 3.5 Å of the chosen O, and were followed wherever they relaxed to. No dispersion correction was added, which would lower a molecule's energy in the film. Its turning and rattling are treated as harmonic vibrations, which is crude in a wide void. A formation energy has the Fermi level at the same method's conduction edge, counts O from ½O₂ at rest, and has Kumagai and Oba's correction for a charge's images. A level (q/q′) is the Fermi level at which those charges' lowest forms tie. Unless they say otherwise, levels are counted from the same method's conduction edge in the perfect cell, with its atoms at rest, so a positive one is in the band. The valence edge is that cell's highest filled level, and a level under it means that the holes would rather be in the band. Two charges' forms may lie at different places, and what is calculated from both then includes the energy of that move. A site that has no such form, as one that traps nothing, has no value. At 30 sites of ten such defects in three compositions, r²SCAN's search was repeated with up to twice the starts and other random shakes. Of their 55 forms, 51 kept their energy within 0.05 eV. The other four differed by 0.3 to 0.5 eV (20 to 35% of r²SCAN's mean gap), two each way, so a search can miss a lower form. In cells four times as large, relaxed again in r²SCAN at the lower cutoff and with no new search, 55 formation energies moved by 0.13 eV, and 39 levels by 0.12 (root mean squares; both about 9% of that gap). Those of charged added O, of two holes and of two trapped electrons moved by up to 0.5. At the same structures, 16 r²SCAN levels differed in VASP by 0.04 eV, and 47 formation energies by 0.08 (root mean squares; 3 and 6% of that gap). From each method's conduction edge, 27 two-electron levels of added O, and of N, F or Cl in an O's place, lay on average 0.60 eV higher in r²SCAN than in the RPA with G₀W₀'s edge, and 0.42 higher in HSE06 (20 and 14% of G₀W₀'s gap). DD-PBE0's and HISS's differed from the RPA's by 2 and 4% of it (root mean squares). No energy or level of this defect in an amorphous film was compared with a measurement, so those and their trends with composition are unchecked. We found no sound measured energy of a peroxide of In, Ga or Zn. In crystals, the enthalpies of making Li₂O₂, SrO₂ and BaO₂ from their metals' oxides and O₂ were compared with measured ones, at 298 K and with r²SCAN's harmonic modes. HSE06's were too high by 0.29 eV for each added O (a root mean square; 49% of their size), which misses our bar of 0.2 eV, DD-PBE0's by 49%, HISS's by 41% and r²SCAN's by 27%. HSE06's changes between metals were off by 17% of the measured changes, within our bar of 50%. HSE06's gap of amorphous InGaZnO₄ is 21% under measured ones, and DD-PBE0's and HISS's are 8 to 9% over."], "members": [{"member": "cell 1, site 92", "r²SCAN": 0.23, "HSE06": 0.81, "DD-PBE0": 0.8, "HISS": 0.78, "HSE06, relaxed": 0.74}, {"member": "cell 2, site 75", "note": "Its defect led to a lower form of the cell.", "r²SCAN": 0.74, "HSE06": 1.39, "DD-PBE0": 1.38, "HISS": 1.44, "HSE06, relaxed": 1.33}, {"member": "cell 3, site 151", "r²SCAN": 0.53, "HSE06": 1.04, "DD-PBE0": 1.02, "HISS": 0.99, "HSE06, relaxed": 1.02}, {"member": "cell 4, site 113", "note": "Its defect led to a lower form of the cell.", "r²SCAN": 0.79, "HSE06": 1.24, "DD-PBE0": 1.21, "HISS": 1.03, "HSE06, relaxed": 1.2}, {"member": "cell 5, site 94", "r²SCAN": 0.08, "HSE06": 0.51, "DD-PBE0": 0.5, "HISS": 0.45, "HSE06, relaxed": 0.49}, {"member": "cell 6, site 115", "r²SCAN": 0.58, "HSE06": 1.1, "DD-PBE0": 1.09, "HISS": 1.03, "HSE06, relaxed": 1.07}], "agreement": {"margin": 0.05, "all methods": {"on_each_member's_sign": {"agree": 6, "disagree": 0}, "on_each_pair's_order": {"agree": 11, "disagree": 0, "too_close_to_tell": 4}}, "HSE06 against r²SCAN": {"on_each_member's_sign": {"agree": 6, "disagree": 0}, "on_each_pair's_order": {"agree": 13, "disagree": 0, "too_close_to_tell": 2}, "mean_difference": 0.523, "mean_absolute_difference_as_percent_of_the_mean_size": 106.4, "mean_absolute_difference_in_changes_between_members_as_percent_of_their_mean_size": 29.2}, "DD-PBE0 against r²SCAN": {"on_each_member's_sign": {"agree": 6, "disagree": 0}, "on_each_pair's_order": {"agree": 13, "disagree": 0, "too_close_to_tell": 2}, "mean_difference": 0.508, "mean_absolute_difference_as_percent_of_the_mean_size": 103.4, "mean_absolute_difference_in_changes_between_members_as_percent_of_their_mean_size": 30.6}, "HISS against r²SCAN": {"on_each_member's_sign": {"agree": 6, "disagree": 0}, "on_each_pair's_order": {"agree": 11, "disagree": 0, "too_close_to_tell": 4}, "mean_difference": 0.462, "mean_absolute_difference_as_percent_of_the_mean_size": 93.9, "mean_absolute_difference_in_changes_between_members_as_percent_of_their_mean_size": 55.6}, "HSE06, relaxed against r²SCAN": {"on_each_member's_sign": {"agree": 6, "disagree": 0}, "on_each_pair's_order": {"agree": 13, "disagree": 0, "too_close_to_tell": 2}, "mean_difference": 0.483, "mean_absolute_difference_as_percent_of_the_mean_size": 98.3, "mean_absolute_difference_in_changes_between_members_as_percent_of_their_mean_size": 23.4}}}, {"quantity": "the formation energy at charge −1, in eV", "methods_and_checks": ["Plane-wave PAW DFT in our DFT code, in periodic amorphous cells of about 72 metal atoms that a learned potential quenched and r²SCAN relaxed. r²SCAN found the structures, and the hybrids are single points there. DD-PBE0 has 1/ε∞ of exact exchange, and HISS is a double range-separated hybrid. Each site is an O that was chosen beside its cell's widest void. \"HSE06, relaxed\" is no single point, but has each structure converged again in HSE06. At each charge DFT relaxed starting structures about the site. Where a first round of those gave a form of the wanted sort, with an even number of electrons, a learned potential proposed more. The lowest form of that sort was taken, which needn't be the lowest in the cell. Where hops were searched, it then settled, step by step, into any lower minimum that it reaches with its charge kept, either over less than 0.2 eV or, if that minimum is no hop away, by a way no higher than its lowest hop. The film wasn't annealed about it. The two added O stay bonded: as a molecule at 0, a superoxide at −1 and a peroxide at −2. Unlike other even forms, the molecule was relaxed with spin, as a triplet, and has to keep at least 1.4 of its spin of 2 on its own atoms. Two separate added O may lie lower, and so may the charge −4, as two oxide ions. The first starts lay within about 3.5 Å of the chosen O, and were followed wherever they relaxed to. No dispersion correction was added, which would lower a molecule's energy in the film. Its turning and rattling are treated as harmonic vibrations, which is crude in a wide void. A formation energy has the Fermi level at the same method's conduction edge, counts O from ½O₂ at rest, and has Kumagai and Oba's correction for a charge's images. A level (q/q′) is the Fermi level at which those charges' lowest forms tie. Unless they say otherwise, levels are counted from the same method's conduction edge in the perfect cell, with its atoms at rest, so a positive one is in the band. The valence edge is that cell's highest filled level, and a level under it means that the holes would rather be in the band. Two charges' forms may lie at different places, and what is calculated from both then includes the energy of that move. A site that has no such form, as one that traps nothing, has no value. At 30 sites of ten such defects in three compositions, r²SCAN's search was repeated with up to twice the starts and other random shakes. Of their 55 forms, 51 kept their energy within 0.05 eV. The other four differed by 0.3 to 0.5 eV (20 to 35% of r²SCAN's mean gap), two each way, so a search can miss a lower form. In cells four times as large, relaxed again in r²SCAN at the lower cutoff and with no new search, 55 formation energies moved by 0.13 eV, and 39 levels by 0.12 (root mean squares; both about 9% of that gap). Those of charged added O, of two holes and of two trapped electrons moved by up to 0.5. At the same structures, 16 r²SCAN levels differed in VASP by 0.04 eV, and 47 formation energies by 0.08 (root mean squares; 3 and 6% of that gap). From each method's conduction edge, 27 two-electron levels of added O, and of N, F or Cl in an O's place, lay on average 0.60 eV higher in r²SCAN than in the RPA with G₀W₀'s edge, and 0.42 higher in HSE06 (20 and 14% of G₀W₀'s gap). DD-PBE0's and HISS's differed from the RPA's by 2 and 4% of it (root mean squares). No energy or level of this defect in an amorphous film was compared with a measurement, so those and their trends with composition are unchecked. We found no sound measured energy of a peroxide of In, Ga or Zn. In crystals, the enthalpies of making Li₂O₂, SrO₂ and BaO₂ from their metals' oxides and O₂ were compared with measured ones, at 298 K and with r²SCAN's harmonic modes. HSE06's were too high by 0.29 eV for each added O (a root mean square; 49% of their size), which misses our bar of 0.2 eV, DD-PBE0's by 49%, HISS's by 41% and r²SCAN's by 27%. HSE06's changes between metals were off by 17% of the measured changes, within our bar of 50%. HSE06's gap of amorphous InGaZnO₄ is 21% under measured ones, and DD-PBE0's and HISS's are 8 to 9% over."], "members": [{"member": "cell 1, site 92", "r²SCAN": -0.29, "HSE06": -0.14, "DD-PBE0": -0.56, "HISS": -0.72, "HSE06, relaxed": -0.17}, {"member": "cell 2, site 75", "note": "Its defect led to a lower form of the cell.", "r²SCAN": 0.05, "HSE06": 0.46, "DD-PBE0": 0.07, "HISS": 0.05, "HSE06, relaxed": 0.38}, {"member": "cell 3, site 151", "r²SCAN": 0.19, "HSE06": 0.39, "DD-PBE0": -0.02, "HISS": -0.11, "HSE06, relaxed": 0.35}, {"member": "cell 4, site 113", "note": "Its defect led to a lower form of the cell.", "r²SCAN": 0.31, "HSE06": 0.51, "DD-PBE0": 0.1, "HISS": -0.01, "HSE06, relaxed": 0.47}, {"member": "cell 5, site 94", "r²SCAN": -0.46, "HSE06": -0.28, "DD-PBE0": -0.69, "HISS": -0.81, "HSE06, relaxed": -0.33}, {"member": "cell 6, site 115", "r²SCAN": -0.14, "HSE06": 0.04, "DD-PBE0": -0.37, "HISS": -0.53, "HSE06, relaxed": 0.01}], "agreement": {"margin": 0.05, "all methods": {"on_each_member's_sign": {"agree": 2, "disagree": 1, "too_close_to_tell": 3}, "on_each_pair's_order": {"agree": 13, "disagree": 2}}, "HSE06 against r²SCAN": {"on_each_member's_sign": {"agree": 4, "disagree": 0, "too_close_to_tell": 2}, "on_each_pair's_order": {"agree": 13, "disagree": 1, "too_close_to_tell": 1}, "mean_difference": 0.22, "mean_absolute_difference_as_percent_of_the_mean_size": 91.7, "mean_absolute_difference_in_changes_between_members_as_percent_of_their_mean_size": 25.2}, "DD-PBE0 against r²SCAN": {"on_each_member's_sign": {"agree": 4, "disagree": 0, "too_close_to_tell": 2}, "on_each_pair's_order": {"agree": 13, "disagree": 1, "too_close_to_tell": 1}, "mean_difference": -0.188, "mean_absolute_difference_as_percent_of_the_mean_size": 81.2, "mean_absolute_difference_in_changes_between_members_as_percent_of_their_mean_size": 27.9}, "HISS against r²SCAN": {"on_each_member's_sign": {"agree": 3, "disagree": 1, "too_close_to_tell": 2}, "on_each_pair's_order": {"agree": 13, "disagree": 2}, "mean_difference": -0.298, "mean_absolute_difference_as_percent_of_the_mean_size": 124.3, "mean_absolute_difference_in_changes_between_members_as_percent_of_their_mean_size": 44.7}, "HSE06, relaxed against r²SCAN": {"on_each_member's_sign": {"agree": 4, "disagree": 0, "too_close_to_tell": 2}, "on_each_pair's_order": {"agree": 14, "disagree": 0, "too_close_to_tell": 1}, "mean_difference": 0.175, "mean_absolute_difference_as_percent_of_the_mean_size": 72.9, "mean_absolute_difference_in_changes_between_members_as_percent_of_their_mean_size": 21.0}}}, {"quantity": "the formation energy at charge −2, in eV", "methods_and_checks": ["Plane-wave PAW DFT in our DFT code, in periodic amorphous cells of about 72 metal atoms that a learned potential quenched and r²SCAN relaxed. r²SCAN found the structures, and the hybrids are single points there. DD-PBE0 has 1/ε∞ of exact exchange, and HISS is a double range-separated hybrid. Each site is an O that was chosen beside its cell's widest void. \"HSE06, relaxed\" is no single point, but has each structure converged again in HSE06. At each charge DFT relaxed starting structures about the site. Where a first round of those gave a form of the wanted sort, with an even number of electrons, a learned potential proposed more. The lowest form of that sort was taken, which needn't be the lowest in the cell. Where hops were searched, it then settled, step by step, into any lower minimum that it reaches with its charge kept, either over less than 0.2 eV or, if that minimum is no hop away, by a way no higher than its lowest hop. The film wasn't annealed about it. The two added O stay bonded: as a molecule at 0, a superoxide at −1 and a peroxide at −2. Unlike other even forms, the molecule was relaxed with spin, as a triplet, and has to keep at least 1.4 of its spin of 2 on its own atoms. Two separate added O may lie lower, and so may the charge −4, as two oxide ions. The first starts lay within about 3.5 Å of the chosen O, and were followed wherever they relaxed to. No dispersion correction was added, which would lower a molecule's energy in the film. Its turning and rattling are treated as harmonic vibrations, which is crude in a wide void. A formation energy has the Fermi level at the same method's conduction edge, counts O from ½O₂ at rest, and has Kumagai and Oba's correction for a charge's images. A level (q/q′) is the Fermi level at which those charges' lowest forms tie. Unless they say otherwise, levels are counted from the same method's conduction edge in the perfect cell, with its atoms at rest, so a positive one is in the band. The valence edge is that cell's highest filled level, and a level under it means that the holes would rather be in the band. Two charges' forms may lie at different places, and what is calculated from both then includes the energy of that move. A site that has no such form, as one that traps nothing, has no value. At 30 sites of ten such defects in three compositions, r²SCAN's search was repeated with up to twice the starts and other random shakes. Of their 55 forms, 51 kept their energy within 0.05 eV. The other four differed by 0.3 to 0.5 eV (20 to 35% of r²SCAN's mean gap), two each way, so a search can miss a lower form. In cells four times as large, relaxed again in r²SCAN at the lower cutoff and with no new search, 55 formation energies moved by 0.13 eV, and 39 levels by 0.12 (root mean squares; both about 9% of that gap). Those of charged added O, of two holes and of two trapped electrons moved by up to 0.5. At the same structures, 16 r²SCAN levels differed in VASP by 0.04 eV, and 47 formation energies by 0.08 (root mean squares; 3 and 6% of that gap). From each method's conduction edge, 27 two-electron levels of added O, and of N, F or Cl in an O's place, lay on average 0.60 eV higher in r²SCAN than in the RPA with G₀W₀'s edge, and 0.42 higher in HSE06 (20 and 14% of G₀W₀'s gap). DD-PBE0's and HISS's differed from the RPA's by 2 and 4% of it (root mean squares). No energy or level of this defect in an amorphous film was compared with a measurement, so those and their trends with composition are unchecked. We found no sound measured energy of a peroxide of In, Ga or Zn. In crystals, the enthalpies of making Li₂O₂, SrO₂ and BaO₂ from their metals' oxides and O₂ were compared with measured ones, at 298 K and with r²SCAN's harmonic modes. HSE06's were too high by 0.29 eV for each added O (a root mean square; 49% of their size), which misses our bar of 0.2 eV, DD-PBE0's by 49%, HISS's by 41% and r²SCAN's by 27%. HSE06's changes between metals were off by 17% of the measured changes, within our bar of 50%. HSE06's gap of amorphous InGaZnO₄ is 21% under measured ones, and DD-PBE0's and HISS's are 8 to 9% over."], "members": [{"member": "cell 1, site 92", "r²SCAN": -0.08, "HSE06": -0.07, "DD-PBE0": -0.87, "HISS": -1.01, "HSE06, relaxed": -0.14}, {"member": "cell 2, site 75", "note": "Its defect led to a lower form of the cell.", "r²SCAN": -0.3, "HSE06": -0.19, "DD-PBE0": -0.98, "HISS": -1.07, "HSE06, relaxed": -0.25}, {"member": "cell 3, site 151", "r²SCAN": 0.02, "HSE06": -0.07, "DD-PBE0": -0.88, "HISS": -1.15, "HSE06, relaxed": -0.12}, {"member": "cell 4, site 113", "note": "Its defect led to a lower form of the cell.", "r²SCAN": 0.12, "HSE06": 0.08, "DD-PBE0": -0.73, "HISS": -0.9, "HSE06, relaxed": 0.0}, {"member": "cell 5, site 94", "note": "One of its forms is shallow in r²SCAN.", "r²SCAN": -0.53, "HSE06": -0.56, "DD-PBE0": -1.34, "HISS": -1.42, "HSE06, relaxed": -0.63}, {"member": "cell 6, site 115", "r²SCAN": -0.23, "HSE06": -0.29, "DD-PBE0": -1.11, "HISS": -1.38, "HSE06, relaxed": -0.36}], "agreement": {"margin": 0.05, "all methods": {"on_each_member's_sign": {"agree": 4, "disagree": 1, "too_close_to_tell": 1}, "on_each_pair's_order": {"agree": 11, "disagree": 3, "too_close_to_tell": 1}}, "HSE06 against r²SCAN": {"on_each_member's_sign": {"agree": 5, "disagree": 0, "too_close_to_tell": 1}, "on_each_pair's_order": {"agree": 13, "disagree": 1, "too_close_to_tell": 1}, "mean_difference": -0.0167, "mean_absolute_difference_as_percent_of_the_mean_size": 26.6, "mean_absolute_difference_in_changes_between_members_as_percent_of_their_mean_size": 28.0}, "DD-PBE0 against r²SCAN": {"on_each_member's_sign": {"agree": 4, "disagree": 1, "too_close_to_tell": 1}, "on_each_pair's_order": {"agree": 13, "disagree": 1, "too_close_to_tell": 1}, "mean_difference": -0.818, "mean_absolute_difference_as_percent_of_the_mean_size": 383.6, "mean_absolute_difference_in_changes_between_members_as_percent_of_their_mean_size": 32.3}, "HISS against r²SCAN": {"on_each_member's_sign": {"agree": 4, "disagree": 1, "too_close_to_tell": 1}, "on_each_pair's_order": {"agree": 11, "disagree": 3, "too_close_to_tell": 1}, "mean_difference": -0.988, "mean_absolute_difference_as_percent_of_the_mean_size": 463.3, "mean_absolute_difference_in_changes_between_members_as_percent_of_their_mean_size": 65.8}, "HSE06, relaxed against r²SCAN": {"on_each_member's_sign": {"agree": 4, "disagree": 0, "too_close_to_tell": 2}, "on_each_pair's_order": {"agree": 13, "disagree": 1, "too_close_to_tell": 1}, "mean_difference": -0.0833, "mean_absolute_difference_as_percent_of_the_mean_size": 46.9, "mean_absolute_difference_in_changes_between_members_as_percent_of_their_mean_size": 27.1}}}, {"quantity": "the barrier of the lowest hop found at charge 0 (O₂ moves to another place), in eV", "methods_and_checks": ["Plane-wave PAW DFT in our DFT code, in periodic amorphous cells of about 72 metal atoms that a learned potential quenched and r²SCAN relaxed. r²SCAN found the structures, and the hybrids are single points there. DD-PBE0 has 1/ε∞ of exact exchange, and HISS is a double range-separated hybrid. Each site is an O that was chosen beside its cell's widest void. \"HSE06, relaxed\" is no single point, but has each structure converged again in HSE06. At each charge DFT relaxed starting structures about the site. Where a first round of those gave a form of the wanted sort, with an even number of electrons, a learned potential proposed more. The lowest form of that sort was taken, which needn't be the lowest in the cell. Where hops were searched, it then settled, step by step, into any lower minimum that it reaches with its charge kept, either over less than 0.2 eV or, if that minimum is no hop away, by a way no higher than its lowest hop. The film wasn't annealed about it. The two added O stay bonded: as a molecule at 0, a superoxide at −1 and a peroxide at −2. Unlike other even forms, the molecule was relaxed with spin, as a triplet, and has to keep at least 1.4 of its spin of 2 on its own atoms. Two separate added O may lie lower, and so may the charge −4, as two oxide ions. The first starts lay within about 3.5 Å of the chosen O, and were followed wherever they relaxed to. No dispersion correction was added, which would lower a molecule's energy in the film. Its turning and rattling are treated as harmonic vibrations, which is crude in a wide void. A hop moves the defect by over 1.5 Å, or changes which anions are bonded to each other. It keeps its charge all the way, and in r²SCAN has a barrier back of at least 0.15 eV. Ways on which the charge leaves for a band weren't aimed at, and don't count. A hop may only cross the void that it's in, and leaving that can take several times as much, so the lowest doesn't show how mobile it is. It starts beside its cell's widest void, so the barriers to leaving that are probably higher than those between narrower places. Only the triplet's moves to other voids were aimed at, and at most sites only to those in which the molecule has at least 1.6 of its spin. That shuts out narrow voids, and any where it shares its spin with the film's O. A way counts if it keeps 1.4 at every minimum, though it may have less at a saddle. Splitting, or bonding to the film's O as a singlet, may be easier. A hop's barrier is r²SCAN's highest saddle over the start, with no zero-point energy or correction for images. Where it has several, those within 0.1 eV of that one were tested too, and some lower ones, as where its prefactor is large. Its rate adds the waiting time over any of them that lengthens the wait by a quarter or more in some method. An untested one may still be the slowest. A rate is along that one way, and counts no time in any minimum but the start. A hop's end may fall further. A single hop may be undone, so these aren't the activation energies of diffusion. A hop is a site's lowest of its sort in r²SCAN, even where the defect would sooner ionise. A site has no value where none of that sort was converged, and may have none where its search suggests a lower one, so those that have one needn't be typical. Nor has it one in a method in which the hop is shallow, with a filled level at its start or a counted saddle over the conduction edge or within 0.3 eV of it. Of a site's hops that end with the same sort of bonds among anions, only the lowest counts, and none does where a lower way was left unjoined. At 14 sites of seven such defects in two compositions, r²SCAN's search was repeated with about twice the starts and paths. Two, of F and Cl in an O's place, found lower starts and hadn't ended. Of the others' 14 lowest barriers, eight stayed within 0.05 eV, and six fell, by 3 to 23%, so a lower hop is often missed. Converged again in cells four times as large, in r²SCAN at the lower cutoff, 13 barriers moved by 0.06 eV (root mean square; 4% of their mean), and one of them by about 20%. Another, which moves 26 atoms, didn't converge there. At the same structures, 94 r²SCAN barriers, none of them O₂'s, differed in VASP by 0.05 eV (root mean square; 4% of their mean), and the oxide ion's by 9%. Against the RPA at the same structures, 131 barriers of F, Cl, N₂ and the oxide ion differed by 8% in r²SCAN, 4% in HSE06, 5% in DD-PBE0 and 14% in HISS (root mean squares, over their mean of 1.3 eV). These defects' prefactors weren't tested, and nor was the harmonic approximation. We know of no measured barrier or rate that is surely this defect's, so these values are unchecked."], "members": [{"member": "cell 3, site 151", "note": "With electrons at the conduction edge, in some method it may sooner change its charge.", "r²SCAN": 1.78, "HSE06": 1.92, "DD-PBE0": 1.92, "HISS": 1.97}, {"member": "cell 4, site 113", "note": "Its defect led to a lower form of the cell. With electrons at the conduction edge, in some method it may sooner change its charge.", "r²SCAN": 0.49, "HSE06": 0.39, "DD-PBE0": 0.38, "HISS": 0.33, "HSE06, relaxed": 0.4}, {"member": "cell 5, site 94", "note": "With electrons at the conduction edge, in some method it may sooner change its charge.", "r²SCAN": 2.21, "HSE06": 2.29, "DD-PBE0": 2.28, "HISS": 2.24, "HSE06, relaxed": 2.29}], "agreement": {"margin": 0.05, "all methods": {"on_each_member's_sign": {"agree": 3, "disagree": 0}, "on_each_pair's_order": {"agree": 3, "disagree": 0}}, "HSE06 against r²SCAN": {"on_each_member's_sign": {"agree": 3, "disagree": 0}, "on_each_pair's_order": {"agree": 3, "disagree": 0}, "mean_difference": 0.04, "mean_absolute_difference_as_percent_of_the_mean_size": 7.1, "mean_absolute_difference_in_changes_between_members_as_percent_of_their_mean_size": 14.0}, "DD-PBE0 against r²SCAN": {"on_each_member's_sign": {"agree": 3, "disagree": 0}, "on_each_pair's_order": {"agree": 3, "disagree": 0}, "mean_difference": 0.0333, "mean_absolute_difference_as_percent_of_the_mean_size": 7.1, "mean_absolute_difference_in_changes_between_members_as_percent_of_their_mean_size": 14.5}, "HISS against r²SCAN": {"on_each_member's_sign": {"agree": 3, "disagree": 0}, "on_each_pair's_order": {"agree": 3, "disagree": 0}, "mean_difference": 0.02, "mean_absolute_difference_as_percent_of_the_mean_size": 8.5, "mean_absolute_difference_in_changes_between_members_as_percent_of_their_mean_size": 20.3}, "HSE06, relaxed against r²SCAN": {"on_each_member's_sign": {"agree": 2, "disagree": 0}, "on_each_pair's_order": {"agree": 1, "disagree": 0}, "mean_difference": -0.005, "mean_absolute_difference_as_percent_of_the_mean_size": 6.3, "mean_absolute_difference_in_changes_between_members_as_percent_of_their_mean_size": 9.9}}}]}